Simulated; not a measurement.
{"formula": "BP", "crystal": "BP", "space_group": "F-43m", "property": "how much a point defect lowers the lattice thermal conductivity", "of": {"defect": "Sb on B's site", "site": "4a (0, 0, 0)", "charge": 0, "unpaired_electrons": 0, "guest's_distance_from_that_site_in_r²SCAN_Å": 0.0, "masses_amu": {"Sb": 121.8, "B": 10.8}, "1e20_per_cm3_as_percent_of_the_atoms": 0.12}, "series": ["Defects on B's site in BP, at a charge of 0, as scatterers of heat", "Sb on B's site in BP, at each charge, as a scatterer of heat", "Sb on B's site in different crystals, at a charge of 0, as a scatterer of heat"], "method": {"programs": "VASP 6.6.1 for the forces, phono3py 4.13 for three-phonon scattering and the Boltzmann equation, FourPhonon 1.3 for four-phonon scattering, and our own scripts for the sum over the three lowest branches, isotope scattering (by Tamura's formula), relaxations, force constants and T-matrix", "steps": ["The defect's spin and starting structure were taken from a separate search of ours in VASP, among several structures. By that search's energies in r²SCAN, set against HSE06's band edges, this is its stable charge for Fermi levels from 1.54 to 1.96 eV above the valence-band top, in a gap of 1.96 eV.", "It was relaxed in r²SCAN in supercells of 64 and 216 sites, and from r²SCAN's structure in HSE06 and in PBEsol in 64, each at that method's own lattice constants. Since one k-point can distort a defect in the small supercell, r²SCAN relaxed it there with 4 symmetric ones, and the force that one alone then leaves was taken out of the other two methods' relaxations. Its distances and stretching constants are given for the large supercell in r²SCAN, and for the small one in the other two.", "In each of those, force constants were calculated for the guest and its first neighbours, and for any far-moved or spin-bearing atoms and their neighbours, by moves of ±0.02 Å, with symmetry used for equivalent atoms. HSE06 and PBEsol take the change from the small supercell to the large one from r²SCAN. Further out, to about 9 Å, the change in the force constants comes from the defect's strain and the pure crystal's third-order constants.", "Each phonon's rate of scattering is the T-matrix's, which holds to all orders for one defect in an endless crystal (after Mingo and others, 2010). It's averaged over the defect's orientations, multiplied by the concentration, and added to the phonon's other rates. A rate that is given for a frequency is a weighted mean over the phonons within about 12% of it, each scaled to it as the fourth power (or within about 20% and as the square, for the pure crystal's). So near a sharp resonance it can be far from the rate at that very frequency. Mass and bonds interfere, so their separate parts don't add up to the whole. A resonance here is a frequency at which one scattering channel's phase shift rises through an odd multiple of π/2, where that channel scatters as strongly as it can. It may be sharp or very broad, and is counted only if the shift goes on by at least 0.1π before it falls back. The shifts are found with the crystal's spectrum smoothed over about 0.2% of its highest frequency, so a resonance that needs a sharper feature of that spectrum, such as a flat band's edge, isn't counted. In 200 tests on coarser grids of frequencies and wavevectors, 96% gave the same result within 3%. In the others the lowest resonance moved by up to 60%, or was found on only one grid.", "The pure crystal was relaxed in each method, at 0 K and with no thermal expansion. HSE06's was relaxed in r²SCAN with the hybrid's change in the forces and stress added, as found in a supercell of 64 atoms.", "Its harmonic force constants come from moving each atom by ±0.02 Å, in r²SCAN in a supercell of 216 atoms. HSE06's and PBEsol's are those, plus the method's own difference from r²SCAN in 64 atoms. Each supercell has one k-point, away from Γ, and a cutoff of 420 eV. The dipoles' long-range part has VASP's Born charges in PBEsol, and the electronic permittivity in r²SCAN from our DFT code.", "Its third- and fourth-order constants were fitted to the forces in small, randomly shaken supercells, in r²SCAN and in PBEsol. HSE06 has no fit of its own. It takes r²SCAN's, with the third order multiplied by 1.04, the ratio of the two methods' cubic forces in one shaken supercell.", "The conductivity is the lattice's alone, with three-phonon, four-phonon and natural isotope scattering, and is a mean over directions unless one is named. Relaxation times were summed over a mesh of 29,791 wavevectors, except in the three lowest branches, which our own script summed over 6,000 distinct ones that crowd towards Γ. There the three- and four-phonon rates are interpolated, with the three-phonon ones near Γ calculated on meshes two and four times as fine. For longer waves than were calculated, both are taken to fall as the square of the frequency. What the full solution of the Boltzmann equation adds to the relaxation times' result was taken from a mesh of 9,261 wavevectors, and the tunnelling between branches was added."], "known_error": "This method missed our pass mark against measurements at 300 K. For 11 impurities that give few free carriers, r²SCAN's added thermal resistivity is typically off by a factor of 1.6, either way, where the mark was 1.5. The worst three are off by 2.5 to 3, and the conductivity itself typically by 22%. Of 21 pairs of their samples that differ clearly, 15 are in the right order. A twelfth impurity gave no result. The change in the force constants is cut off beyond the nearest atoms, in every method alike. Against r²SCAN's own forces for a frozen sound wave, on ten dopants, that put the bonds' part of the scattering off by about 10% in the middle of the acoustic band, and by a typical factor of 1.5 (2.7 at worst) at the lowest frequencies tested, either way. Against published calculations of 12 defects, r²SCAN's added resistivity is within 40% for nine. For three shallow dopants it's about two to four times smaller than theirs, which we haven't explained."}, "results": {"r²SCAN": {"mean_conductivity_at_300_K_W_per_m_K": {"pure": 452, "1e17 per cm³": 448, "1e18 per cm³": 428, "1e19 per cm³": 325, "1e20 per cm³": 127, "1e21 per cm³": 33.1}, "defects_per_cm3_that_lower_it_by": {"a tenth": 2.3e+18, "half": 3.1e+19}, "with_1e20_defects_per_cm3": {"fall_at_300_K_percent": 72, "added_thermal_resistivity_at_300_K_m_K_per_kW": 5.6, "conductivity_at_300_K_with_part_of_the_scattering_W_per_m_K": {"the change of mass alone": 133, "the change of the bonds alone": 156}, "other_conductivities_W_per_m_K": {"at 200 K": {"pure": 903, "with_defects": 169}, "at 400 K": {"pure": 297, "with_defects": 106}, "at 600 K": {"pure": 177, "with_defects": 82.0}, "with boundaries that limit free paths to 20 nm, at 300 K": {"pure": 34.1, "with_defects": 26.1}, "with boundaries that limit free paths to 100 nm, at 300 K": {"pure": 105, "with_defects": 56.0}, "with boundaries that limit free paths to 1000 nm, at 300 K": {"pure": 272, "with_defects": 87.8}}, "below_which_half_of_the_heat_is_carried_by_relaxation_times_at_300_K": {"frequency_THz": {"pure": 5.7}, "free_path_nm": {"pure": 540}}, "mean_scattering_rates_of_phonons_at_300_K_per_ns": {"1.5 THz": {"by_their_mass_alone": 0.54, "in_the_pure_crystal": 2.3}, "2 THz": {"in_the_pure_crystal": 4.8}, "3 THz": {"by_their_mass_alone": 22, "in_the_pure_crystal": 7.2}, "4 THz": {"by_their_mass_alone": 310, "in_the_pure_crystal": 6.8}, "8 THz": {"by_their_mass_alone": 76, "in_the_pure_crystal": 36}}}, "lowest_resonance": {"frequency_THz": 2.3}, "the_guest's_neighbours": [{"to": "4 P", "distance_Å": 2.4, "stretching_constant_eV_per_Å2": 12.4}], "B's_neighbours_in_the_pure_crystal": [{"to": "4 P", "distance_Å": 1.96, "stretching_constant_eV_per_Å2": 9.3}], "principal_stiffnesses_against_moving_that_atom_alone_eV_per_Å2": {"Sb": [20.4, 20.4, 20.4], "B in the pure crystal": [19.9, 19.9, 19.9]}}, "HSE06": {"mean_conductivity_at_300_K_W_per_m_K": {"pure": 513, "1e17 per cm³": 508, "1e18 per cm³": 484, "1e19 per cm³": 362, "1e20 per cm³": 138, "1e21 per cm³": 35.9}, "defects_per_cm3_that_lower_it_by": {"a tenth": 2.1e+18, "half": 2.8e+19}, "with_1e20_defects_per_cm3": {"fall_at_300_K_percent": 73, "added_thermal_resistivity_at_300_K_m_K_per_kW": 5.3, "conductivity_at_300_K_with_part_of_the_scattering_W_per_m_K": {"the change of mass alone": 144, "the change of the bonds alone": 170}, "other_conductivities_W_per_m_K": {"at 200 K": {"pure": 1010, "with_defects": 182}, "at 400 K": {"pure": 339, "with_defects": 115}, "at 600 K": {"pure": 202, "with_defects": 89.7}, "with boundaries that limit free paths to 20 nm, at 300 K": {"pure": 35.3, "with_defects": 27.1}, "with boundaries that limit free paths to 100 nm, at 300 K": {"pure": 112, "with_defects": 59.0}, "with boundaries that limit free paths to 1000 nm, at 300 K": {"pure": 305, "with_defects": 93.7}}, "below_which_half_of_the_heat_is_carried_by_relaxation_times_at_300_K": {"frequency_THz": {"pure": 5.9}, "free_path_nm": {"pure": 550}}, "mean_scattering_rates_of_phonons_at_300_K_per_ns": {"1.5 THz": {"by_their_mass_alone": 0.53, "in_the_pure_crystal": 2.2}, "2 THz": {"in_the_pure_crystal": 4.2}, "3 THz": {"by_their_mass_alone": 21, "in_the_pure_crystal": 6.2}, "4 THz": {"by_their_mass_alone": 290, "in_the_pure_crystal": 6.6}, "6 THz": {"in_the_pure_crystal": 12}, "8 THz": {"by_their_mass_alone": 76, "in_the_pure_crystal": 32}}}, "lowest_resonance": {"frequency_THz": 2.3}, "the_guest's_neighbours": [{"to": "4 P", "distance_Å": 2.38, "stretching_constant_eV_per_Å2": 13.1}], "B's_neighbours_in_the_pure_crystal": [{"to": "4 P", "distance_Å": 1.96, "stretching_constant_eV_per_Å2": 10.1}], "principal_stiffnesses_against_moving_that_atom_alone_eV_per_Å2": {"Sb": [21.1, 21.1, 21.1], "B in the pure crystal": [21.0, 21.0, 21.0]}}, "PBEsol": {"mean_conductivity_at_300_K_W_per_m_K": {"pure": 475, "1e17 per cm³": 471, "1e18 per cm³": 449, "1e19 per cm³": 339, "1e20 per cm³": 133, "1e21 per cm³": 34.9}, "defects_per_cm3_that_lower_it_by": {"a tenth": 2.2e+18, "half": 3e+19}, "with_1e20_defects_per_cm3": {"fall_at_300_K_percent": 72, "added_thermal_resistivity_at_300_K_m_K_per_kW": 5.4, "conductivity_at_300_K_with_part_of_the_scattering_W_per_m_K": {"the change of mass alone": 135, "the change of the bonds alone": 162}, "other_conductivities_W_per_m_K": {"at 200 K": {"pure": 938, "with_defects": 177}, "at 400 K": {"pure": 314, "with_defects": 110}, "at 600 K": {"pure": 187, "with_defects": 84.5}, "with boundaries that limit free paths to 20 nm, at 300 K": {"pure": 33.5, "with_defects": 25.9}, "with boundaries that limit free paths to 100 nm, at 300 K": {"pure": 104, "with_defects": 56.3}, "with boundaries that limit free paths to 1000 nm, at 300 K": {"pure": 280, "with_defects": 90.0}}, "below_which_half_of_the_heat_is_carried_by_relaxation_times_at_300_K": {"frequency_THz": {"pure": 5.5}, "free_path_nm": {"pure": 600}}, "mean_scattering_rates_of_phonons_at_300_K_per_ns": {"1.5 THz": {"by_their_mass_alone": 0.61, "in_the_pure_crystal": 2.5}, "2 THz": {"by_their_mass_alone": 2.4, "in_the_pure_crystal": 4.5}, "3 THz": {"by_their_mass_alone": 28, "in_the_pure_crystal": 5.9}, "4 THz": {"by_their_mass_alone": 400, "in_the_pure_crystal": 6.4}, "6 THz": {"by_their_mass_alone": 94, "in_the_pure_crystal": 13}, "8 THz": {"in_the_pure_crystal": 41}}}, "lowest_resonance": {"frequency_THz": 2.2}, "the_guest's_neighbours": [{"to": "4 P", "distance_Å": 2.4, "stretching_constant_eV_per_Å2": 12.4}], "B's_neighbours_in_the_pure_crystal": [{"to": "4 P", "distance_Å": 1.96, "stretching_constant_eV_per_Å2": 9.5}], "principal_stiffnesses_against_moving_that_atom_alone_eV_per_Å2": {"Sb": [19.3, 19.3, 19.3], "B in the pure crystal": [19.6, 19.6, 19.6]}}}, "structure": {"host": {"cell_in_Å": {"r²SCAN": {"a": 4.532}, "HSE06": {"a": 4.516}, "PBEsol": {"a": 4.521}}, "sites_in_r²SCAN": [["B", "4a", 0.0, 0.0, 0.0], ["P", "4c", 0.25, 0.25, 0.25]], "starting_structure": "a measured one from the Crystallography Open Database"}, "the_guest's_place_in_r²SCAN_as_fractions_of_the_cell": [0.0, 0.0, 0.0], "nearby_atoms_in_r²SCAN_in_Å_from_the_guest_with_x_along_a_and_y_in_the_plane_of_a_and_b": [["Sb", 0.0, 0.0, 0.0], ["P", 1.39, 1.39, 1.39], ["P", -1.39, -1.39, 1.39], ["P", -1.39, 1.39, -1.39], ["P", 1.39, -1.39, -1.39], ["B", 2.33, 2.33, -0.01], ["B", -2.33, -2.33, -0.01], ["B", -2.33, -0.01, -2.33], ["B", 0.01, 2.33, -2.33], ["B", 2.33, -0.01, 2.33], ["B", 0.01, -2.33, 2.33], ["B", 2.33, -2.33, 0.01], ["B", -0.01, -2.33, -2.33], ["B", 2.33, 0.01, -2.33], ["B", -2.33, 2.33, 0.01], ["B", -2.33, 0.01, 2.33], ["B", -0.01, 2.33, 2.33]]}, "notes": {"on all the methods": ["These values are for this defect alone, spread at random, with no clusters or precipitates. The higher concentrations may be far more than the crystal can dissolve.", "Spin–orbit coupling is left out.", "In r²SCAN, the added resistivity at 1e20 per cm³ changes by 0.42% without the finest mesh of wavevectors, by relaxation times.", "The pure crystal's own force constants and scattering rates were calculated once beforehand, in 77 core-hours, which the runs below leave out."], "on r²SCAN": ["Left free, it lost some of the symmetry of r²SCAN's structure in the small supercell, but gained only 21 meV by that. The single k-point lacks that symmetry too and is the likely cause, so it was relaxed again with the symmetry held, and that is the structure used."], "on HSE06": ["Left free, it lost some of the symmetry of r²SCAN's structure in the small supercell, but gained under 1 meV by that. The single k-point lacks that symmetry too and is the likely cause, so it was relaxed again with the symmetry held, and that is the structure used."], "on PBEsol": ["Left free, it lost some of the symmetry of r²SCAN's structure in the small supercell, but gained only 2 meV by that. The single k-point lacks that symmetry too and is the likely cause, so it was relaxed again with the symmetry held, and that is the structure used."]}, "run_times": ["r²SCAN relaxation in VASP (64 atoms): 367 s on 32 vCPUs (AMD EPYC).", "r²SCAN relaxation in VASP, 3 runs (64 to 216 atoms): 61 to 1,243 s each on 16 vCPUs (AMD EPYC).", "r²SCAN force constants in VASP, 4 runs (64 to 216 atoms): 410 to 1,041 s each on 16 vCPUs (AMD EPYC, Intel Xeon).", "the change in the force constants, and the supercell's stability, 4 runs: 1 to 2 s each on 4 vCPUs (AMD EPYC, Intel Xeon).", "the T-matrix, and the Boltzmann equation in phono3py, 3 runs: 264 to 314 s each on 16 vCPUs (AMD EPYC, Intel Xeon).", "the scattering's phase shifts, for any resonances, 3 runs: 60 to 86 s each on 16 vCPUs (AMD EPYC).", "HSE06 relaxation in VASP, 2 runs (64 atoms): 182 to 256 s each on 16 vCPUs (AMD EPYC, Intel Xeon).", "HSE06 force constants in VASP (64 atoms): 945 s on 16 vCPUs (AMD EPYC).", "PBEsol relaxation in VASP, 2 runs (64 atoms): 47 to 76 s each on 16 vCPUs (AMD EPYC).", "PBEsol force constants in VASP (64 atoms): 251 s on 16 vCPUs (AMD EPYC)."]}